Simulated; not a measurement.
{"formula": "KMgPO4·H2O", "space_group": "Pmn2_1", "property": "elastic stiffness", "method": {"name": "r²SCAN, from the stresses under small strains with the atoms relaxed, at 0 K", "program": "dft", "known_error": "In our tests of r²SCAN on semiconductors and insulators without moments, the bulk modulus was typically 6% from the measured one (167 crystals), and the shear modulus 4%, mostly too high (57)."}, "notes": ["The remaining notes are on the crystal's structure and ground state.", "The gap in r²SCAN is typically 20 to 30% too narrow, by our tests."], "caution": "Some of these results are doubtful; see the notes after them.", "values": {"bulk_modulus_GPa": null, "shear_modulus_GPa": null, "young_modulus_GPa": null, "poisson_ratio": null, "elastically_stable": null, "elastic_constants_GPa": null, "density_g_per_cm3": 2.69}, "structure": {"cell": {"a": 5.575, "b": 8.227, "c": 4.753}, "sites": [["K", "2a", 0, 0.0414, 0], ["Mg", "2a", 0, 0.4831, 0.1261], ["H", "4b", 0.1394, 0.3017, 0.5499], ["P", "2a", 0, 0.7105, 0.5575], ["O", "2a", 0, 0.2887, 0.4278], ["O", "2a", 0, 0.6798, 0.8748], ["O", "2a", 0, 0.8915, 0.4952], ["O", "4b", 0.2204, 0.6239, 0.4174]], "relaxed_in": "r²SCAN", "starting_structure": "a measured one from the Crystallography Open Database"}, "ground_state": {"method": "r²SCAN", "program": "dft", "energy_above_hull_meV_per_atom": 0, "magnetic_order": "none"}, "notes_on_the_results": {"notes": ["A strain of about 1% moves atoms by up to 0.23 Å, too far for the stresses to be taken as linear in it, so there are no reliable elastic constants. The crystal is very soft along that motion, or unstable. Atoms of the site H move furthest, one of them roughly along [102], under the strain ε₂ = +1%, ε₅ = −1.5% (x along a and y in the plane of a and b).", "A linear fit to the stresses all the same gives, in GPa, C₁₁ = 143, C₁₂ = 22.3, C₁₃ = 27.9, C₂₂ = 80.3, C₂₃ = 32.5, C₃₃ = 112, C₄₄ = 30.8, C₅₅ = −44.9, C₆₆ = 8.9 (atoms relaxed under strains of about 1%, x along a and y in the plane of a and b). By those the crystal would be mechanically unstable. These numbers may be far off, and don't count as results."]}, "run_times": {"this_property": ["r²SCAN relaxation in a fixed cell for the elastic constants, 6 runs (20 atoms, 90 k-points): from 25 s (9 steps) to 38 s (6 steps) on 16 vCPUs, summing to 3.0 min."]}}